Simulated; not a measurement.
{"formula": "K3Ac(PO4)2", "space_group": "P2_1/m", "property": "relaxed structure and formation energy", "method": {"name": "r²SCAN", "program": "dft", "known_error": "On oxides and halides in our tests, it missed measured formation enthalpies by 0.07 eV per atom and volumes by 1% on average."}, "notes": ["A learned potential took the relaxation's first steps, and DFT finished it. No distortion of lower symmetry was looked for, except any that an order of spins or orbitals brings, so the crystal may be unstable against one.", "The values with spin–orbit coupling rest on a further run, with no atom moved. All the others leave it out.", "The hull is built from a list of measured and predicted phases of these elements, in the same method. Most of those were relaxed by a learned potential and then loosely by DFT, which in a few left the potential's cell as it was.", "A label such as K1 counts that element's sites, in the structure's order.", "The formation energy is relative to bcc K, fcc Ac, black P (measured enthalpies usually start from red P or else from white P, which lies higher) and O₂ molecules.", "Our list of phases has no other structure of this formula, so none was compared.", "Actinium has no stable isotope, so this crystal is radioactive.", "The gap in r²SCAN is typically 20 to 30% too narrow, by our tests."], "values": {"formation_energy_eV_per_atom": -2.832, "energy_above_hull_meV_per_atom": 0, "cohesive_energy_eV_per_atom": 5.37, "band_gap_eV": 5.68, "gap_is_direct": true, "least_direct_gap_eV": 5.68, "density_g_per_cm3": 4.21, "volume_Å3_per_atom": 15.07, "magnetic_order": "none", "formation_energy_with_spin_orbit_eV_per_atom": -2.83, "band_gap_with_spin_orbit_eV": 5.68, "least_direct_gap_with_spin_orbit_eV": 5.68, "dimensions_of_bonding": 3, "is_polar": false, "nearest_neighbours_Å": {"P–O": 1.52, "Ac–O": 2.48, "K–O": 2.68}, "neighbours": {"K1 and K2": "9 O at 2.68 to 3.13 Å [more O from 3.31 Å]", "K3": "11 O at 2.81 to 3.19 Å", "Ac": "9 O (7 at 2.48 to 2.71 and 2 at 3.14 Å)", "P1 and P2": "4 O at 1.52 to 1.55 Å", "O1, O5 and O6": "1 P at 1.54 to 1.55 Å, 1 Ac at 2.48 to 2.62 Å and 4 K at 2.77 to 3.19 Å", "O2": "1 P at 1.55 Å, 3 Ac (1 at 2.71 and 2 at 3.14 Å) and 1 K at 2.81 Å", "O3": "1 P at 1.55 Å, 1 Ac at 2.59 Å and 3 K (1 at 2.70 and 2 at 2.85 Å)", "O4": "1 P at 1.52 Å and 5 K at 2.68 to 3.03 Å"}, "shortest_distances_of_other_pairs_Å": {"K–P": 3.24, "Ac–P": 3.26, "K–K": 3.46, "K–Ac": 3.81}, "lowest_mixture_of_other_formulas": [{"formula": "K3PO4", "space_group": "Pnma", "share_of_atoms": 0.571, "formation_energy_eV_per_atom": -2.393, "structure_is_from": "the Materials Project"}, {"formula": "AcPO4", "space_group": "P2_1/c", "share_of_atoms": 0.429, "formation_energy_eV_per_atom": -3.333, "structure_is_by_analogy": true}], "energy_above_that_mixture_meV_per_atom": -36}, "structure": {"cell": {"a": 7.578, "b": 5.683, "c": 9.799, "beta": 90.89}, "sites": [["K", "2e", 0.0126, 0.25, 0.1891], ["K", "2e", 0.297, 0.25, 0.9159], ["K", "2e", 0.8605, 0.25, 0.5994], ["Ac", "2e", 0.5115, 0.25, 0.2941], ["P", "2e", 0.2864, 0.25, 0.5754], ["P", "2e", 0.7434, 0.25, 0.918], ["O", "2e", 0.2138, 0.25, 0.427], ["O", "2e", 0.4913, 0.25, 0.5704], ["O", "2e", 0.6894, 0.25, 0.07], ["O", "2e", 0.9433, 0.25, 0.9029], ["O", "4f", 0.2239, 0.0274, 0.6505], ["O", "4f", 0.3362, 0.5283, 0.1519]], "relaxed_in": "r²SCAN", "before_relaxation": {"source": "a guess, made by putting other elements into another crystal's structure, and relaxing or resizing it with learned potentials", "space_group": "P2_1/m", "cell": {"a": 7.578, "b": 5.706, "c": 9.719, "beta": 91.03}, "sites": [["K", "2e", 0.0092, 0.25, 0.191], ["K", "2e", 0.297, 0.25, 0.9173], ["K", "2e", 0.8572, 0.25, 0.6], ["Ac", "2e", 0.508, 0.25, 0.2936], ["P", "2e", 0.2878, 0.25, 0.5752], ["P", "2e", 0.7432, 0.25, 0.9172], ["O", "2e", 0.2118, 0.25, 0.4263], ["O", "2e", 0.492, 0.25, 0.5673], ["O", "2e", 0.6845, 0.25, 0.069], ["O", "2e", 0.9435, 0.25, 0.9057], ["O", "4f", 0.2283, 0.0273, 0.6509], ["O", "4f", 0.3342, 0.5295, 0.1549]]}}, "notes_on_the_results": {"notes": ["Through its 9 O, Ac shares edges with 2 Ac and 3 P, and corners with 2 Ac and 3 P. Through its 4 O, P1 shares edges with 3 Ac. Through its 4 O, P2 shares corners with 3 Ac. That count leaves out K.", "The relaxed crystal is itself among the listed phases, one built by analogy with a form of K₃LaP₂O₈.", "No moments survive from a start with parallel spins.", "The band gap is direct, at Γ."]}, "run_times": {"relaxation_and_ground_state": ["The learned potential PET-MAD, first guess at the structure, which DFT may not use (28 atoms): 15 s on 4 vCPUs (AMD EPYC).", "r²SCAN single point, 2 runs (28 atoms): 19 s (90 k-points) and 26 s (24 k-points, spin-polarised) on 16 vCPUs (Intel Xeon).", "r²SCAN single point (28 atoms, 18 k-points): 28 s on 4 vCPUs (Intel Xeon).", "r²SCAN relaxation (28 atoms, 24 k-points, 9 steps): 63 s on 16 vCPUs (Intel Xeon).", "r²SCAN single point with band energies, 2 runs (28 atoms, 24 k-points): 14 s (bands at 20 k-points) and 55 s (bands at 72 k-points) on 16 vCPUs (Intel Xeon).", "r²SCAN+SOC single point with band energies (28 atoms, 18 k-points, bands at 11 k-points): 3.1 min on 16 vCPUs (Intel Xeon).", "Together these used 1.7 vCPU-hours."]}}